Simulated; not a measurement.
{"formula": "Sr3Ca4Mg", "space_group": "P4/mmm", "property": "Bader charges", "method": {"name": "r²SCAN, with Bader's analysis of the density", "program": "our DFT code", "known_error": "In our tests on over 100 crystals, our DFT code's and VASP's mean charges of an element differed by 0.01 e in the median, and by about 0.3 e at most, in perchlorates, where our DFT code's match a calculation with all the electrons."}, "notes": ["Sites are numbered by element in the order of the structure's list, and are given only where an element's atoms differ by 0.05 e or more.", "A Bader charge is not an oxidation state: in a salt it's usually smaller, and in an alloy it also counts how the atoms share the space.", "Our own script averages the atoms' charges, and gives any maximum of the density on a bond between two like atoms of a non-metal or metalloid to those atoms.", "Electrons between the atoms, as in an electride, count as an atom's unless the density has a maximum there."], "values": {"mean_charges_e": {"Sr": 0.81, "Ca": -0.13, "Mg": -1.92}, "charges_of_unlike_sites_e": {"Ca1": -0.76, "Ca2": 0.5}, "mean_basin_volumes_Å3": {"Sr": 34.9, "Ca": 48.8, "Mg": 60.5}}, "structure": {"cell": {"a": 4.12, "c": 21.231}, "sites": [["Sr", "1a", 0, 0, 0], ["Sr", "2g", 0, 0, 0.2745], ["Ca", "2h", 0.5, 0.5, 0.1369], ["Ca", "2h", 0.5, 0.5, 0.4111], ["Mg", "1b", 0, 0, 0.5]], "relaxed_in": "r²SCAN", "starting_structure": "a calculated one from the Alexandria database"}, "ground_state": {"method": "r²SCAN", "program": "our DFT code", "energy_above_hull_meV_per_atom": 33, "magnetic_order": "none"}, "run_times": {"this_property": ["Our DFT code, r²SCAN single point with Bader charges (8 atoms, 288 k-points): 24 s on 4 vCPUs (AMD EPYC)."]}}